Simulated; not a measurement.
{"formula": "BaSr2Zn6Al3", "space_group": "P4/mmm", "property": "relaxed structure and formation energy", "method": {"name": "r²SCAN", "program": "dft", "known_error": "On alloys and other crystals with few anions or none in our tests, it missed measured formation enthalpies by 0.05 eV per atom and volumes by 1.5% on average. Its competing phases and elements may have used any of our builds. Put on one zero, their energies agreed within 0.13 meV per atom in nine of ten, but about one magnetic run in fifty ended in another state."}, "notes": ["A learned potential took the relaxation's first steps, and DFT finished it. No distortion of lower symmetry was looked for, except any that an order of spins or orbitals brings, so the crystal may be unstable against one.", "The hull is built from a list of measured and predicted phases of these elements, in the same method. Most of those were relaxed by a learned potential and then loosely by DFT, which in a few left the potential's cell as it was.", "The states at the Fermi level are averaged over about 0.1 eV.", "A label such as Zn1 counts that element's sites, in the structure's order.", "Our list of phases has no other structure of this formula, so none was compared."], "structure": {"cell": {"a": 4.379, "c": 14.369}, "sites": [["Ba", "1a", 0, 0, 0], ["Sr", "2g", 0, 0, 0.377], ["Zn", "2h", 0.5, 0.5, 0.3006], ["Zn", "4i", 0, 0.5, 0.1992], ["Al", "1d", 0.5, 0.5, 0.5], ["Al", "2h", 0.5, 0.5, 0.1026]], "relaxed_in": "r²SCAN", "before_relaxation": {"source": "a calculated one from the Alexandria database", "space_group": "P4/mmm", "cell": {"a": 4.403, "c": 14.527}, "sites": [["Ba", "1a", 0, 0, 0], ["Sr", "2g", 0, 0, 0.3759], ["Zn", "2h", 0.5, 0.5, 0.3015], ["Zn", "4i", 0, 0.5, 0.1978], ["Al", "1d", 0.5, 0.5, 0.5], ["Al", "2h", 0.5, 0.5, 0.0996]]}}, "values": {"formation_energy_eV_per_atom": -0.187, "energy_above_hull_meV_per_atom": 106, "cohesive_energy_eV_per_atom": 2.29, "band_gap_eV": 0.0, "states_at_fermi_level_per_eV_per_atom": 0.46, "unenhanced_sommerfeld_coefficient_mJ_per_K2_per_mol_of_atoms": 1.07, "density_g_per_cm3": 4.73, "volume_Å3_per_atom": 22.97, "magnetic_order": "none", "dimensions_of_bonding": 3, "is_polar": false, "nearest_neighbours_Å": {"Zn–Al": 2.59, "Zn–Zn": 2.63, "Sr–Zn": 3.29, "Ba–Al": 3.43}, "neighbours": {"Ba": "8 Al at 3.43 Å and 8 Zn at 3.60 Å", "Sr": "8 Zn (4 at 3.29 and 4 at 3.36 Å), 1 Sr at 3.54 Å and 4 Al at 3.57 Å", "Zn1": "4 Zn at 2.63 Å, 2 Al at 2.84 and 2.87 Å and 4 Sr at 3.29 Å", "Zn2": "2 Al at 2.59 Å, 6 Zn (2 at 2.63 and 4 at 3.10 Å), 2 Sr at 3.36 Å and 2 Ba at 3.60 Å", "Al1": "2 Zn at 2.87 Å (180° apart) and 8 Sr at 3.57 Å", "Al2": "5 Zn (4 at 2.59 and 1 at 2.84 Å), 1 Al at 2.95 Å and 4 Ba at 3.43 Å"}, "lowest_mixture_of_other_formulas": [{"formula": "SrZn2Al2", "space_group": "I4/mmm", "share_of_atoms": 0.625, "formation_energy_eV_per_atom": -0.329, "structure_is_by_analogy": true}, {"formula": "Ba2Zn3", "space_group": "Immm", "share_of_atoms": 0.179, "formation_energy_eV_per_atom": -0.215, "structure_is_from": "Alexandria"}, {"formula": "SrZn2", "space_group": "Imma", "share_of_atoms": 0.125, "formation_energy_eV_per_atom": -0.246, "structure_is_from": "the Materials Project"}, {"formula": "BaZn5", "space_group": "Cmcm", "share_of_atoms": 0.071, "formation_energy_eV_per_atom": -0.26, "structure_is_from": "the Materials Project"}], "energy_above_that_mixture_meV_per_atom": 106}, "notes_on_the_results": {"notes": ["The formation energy is relative to bcc Ba, fcc Sr (ferromagnetic in r²SCAN, unlike the real metal; the moments lower that metal by about 8 meV per Sr atom), hcp Zn and fcc Al.", "No lower state came from starting with parallel spins."]}, "run_times": {"relaxation_and_ground_state": ["The learned potential PET-MAD, first guess at the structure, which DFT may not use (12 atoms): 13 s on 4 vCPUs (AMD EPYC).", "r²SCAN single point, 5 runs (12 atoms): from 16 s (128 k-points, light settings) to 30 s (128 k-points, spin-polarised, light settings) on 4 vCPUs (Intel Xeon), summing to 2.1 min.", "r²SCAN relaxation, 2 runs (12 atoms, 4 steps): 6 s (324 k-points) and 7 s (144 k-points) on 16 vCPUs (AMD EPYC).", "r²SCAN single point with band energies (12 atoms, 243 k-points, bands at 102 k-points): 16 s on 16 vCPUs (Intel Xeon).", "Together these used 17 vCPU-minutes."]}}